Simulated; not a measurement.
{"formula": "Sr3In2Al", "space_group": "Pnma", "property": "relaxed structure and formation energy", "method": {"name": "r²SCAN", "program": "dft", "known_error": "On alloys and other crystals with few anions or none in our tests, it missed measured formation enthalpies by 0.05 eV per atom and volumes by 1.5% on average. Its competing phases and elements may have used any of our builds. Put on one zero, their energies agreed within 0.13 meV per atom in nine of ten, but about one magnetic run in fifty ended in another state."}, "notes": ["A learned potential took the relaxation's first steps, and DFT finished it. No distortion of lower symmetry was looked for, except any that an order of spins or orbitals brings, so the crystal may be unstable against one.", "The hull is built from a list of measured and predicted phases of these elements, in the same method. Most of those were relaxed by a learned potential and then loosely by DFT, which in a few left the potential's cell as it was.", "The states at the Fermi level are averaged over about 0.1 eV.", "A label such as Sr1 counts that element's sites, in the structure's order.", "The formation energy is relative to fcc Sr (ferromagnetic in r²SCAN, unlike the real metal; the moments lower that metal by about 8 meV per Sr atom), tetragonal In and fcc Al.", "Our list of phases has no other structure of this formula, so none was compared."], "structure": {"cell": {"a": 13.533, "b": 4.651, "c": 13.589}, "sites": [["Sr", "4c", 0.0548, 0.25, 0.1237], ["Sr", "4c", 0.2064, 0.25, 0.7998], ["Sr", "4c", 0.3822, 0.25, 0.0612], ["In", "4c", 0.3038, 0.25, 0.4898], ["In", "4c", 0.4683, 0.25, 0.8147], ["Al", "4c", 0.1298, 0.25, 0.372]], "relaxed_in": "r²SCAN", "before_relaxation": {"source": "a calculated one from the Alexandria database", "space_group": "Pnma", "cell": {"a": 13.594, "b": 4.673, "c": 13.486}, "sites": [["Sr", "4c", 0.0523, 0.25, 0.125], ["Sr", "4c", 0.2098, 0.25, 0.7988], ["Sr", "4c", 0.3809, 0.25, 0.063], ["In", "4c", 0.305, 0.25, 0.4936], ["In", "4c", 0.471, 0.25, 0.8158], ["Al", "4c", 0.1291, 0.25, 0.3748]]}}, "values": {"formation_energy_eV_per_atom": -0.43, "energy_above_hull_meV_per_atom": 40, "cohesive_energy_eV_per_atom": 2.73, "band_gap_eV": 0.0, "states_at_fermi_level_per_eV_per_atom": 0.52, "unenhanced_sommerfeld_coefficient_mJ_per_K2_per_mol_of_atoms": 1.23, "density_g_per_cm3": 4.03, "volume_Å3_per_atom": 35.64, "magnetic_order": "none", "dimensions_of_bonding": 3, "is_polar": false, "nearest_neighbours_Å": {"In–Al": 2.79, "Sr–Al": 3.36, "Sr–In": 3.48}, "neighbours": {"Sr1": "5 In (2 at 3.50, 2 at 3.52 and 1 at 3.73 Å), 1 Al at 3.52 Å and 4 Sr (2 at 4.35 and 2 at 4.36 Å)", "Sr2": "2 Al at 3.36 Å, 4 In (2 at 3.48, 1 at 3.55 and 1 at 3.58 Å) and 5 Sr (2 at 4.17, 1 at 4.27 and 2 at 4.36 Å)", "Sr3": "3 Al at 3.47 Å, 5 In (2 at 3.51, 1 at 3.55 and 2 at 3.56 Å) and 5 Sr (2 at 4.17, 1 at 4.27 and 2 at 4.28 Å)", "In1": "1 Al at 2.85 Å and 7 Sr at 3.48 to 3.73 Å", "In2": "2 Al at 2.79 Å (113° apart) and 7 Sr at 3.50 to 3.58 Å", "Al": "3 In (2 at 2.79 and 1 at 2.85 Å) and 6 Sr (2 at 3.36, 3 at 3.47 and 1 at 3.52 Å)"}, "lowest_mixture_of_other_formulas": [{"formula": "SrIn", "space_group": "Fdd2", "share_of_atoms": 0.467, "formation_energy_eV_per_atom": -0.564, "structure_is_from": "the Materials Project"}, {"formula": "Sr5InAl5", "space_group": "P-6m2", "share_of_atoms": 0.367, "formation_energy_eV_per_atom": -0.343, "structure_is_from": "OQMD"}, {"formula": "Sr3In2", "space_group": "C2/c", "share_of_atoms": 0.167, "formation_energy_eV_per_atom": -0.484, "structure_is_by_analogy": true}], "energy_above_that_mixture_meV_per_atom": 40}, "notes_on_the_results": {"notes": ["The relaxation ended with a net 0.18 μB in its cell of 24 atoms, which counts as only a trace, so the final run had no spin."]}, "run_times": {"relaxation_and_ground_state": ["The learned potential PET-MAD, first guess at the structure, which DFT may not use (24 atoms): 17 s on 4 vCPUs (AMD EPYC).", "r²SCAN single point, 2 runs (24 atoms): 26 s (40 k-points, light settings) and 2.0 min (12 k-points, spin-polarised) on 4 vCPUs (Intel Xeon).", "r²SCAN single point (24 atoms, 40 k-points, spin-polarised, light settings): 17 s on 16 vCPUs (AMD EPYC).", "r²SCAN relaxation, 2 runs (24 atoms): 25 s (108 k-points, 4 steps) and 71 s (48 k-points, spin-polarised, 6 steps) on 16 vCPUs (AMD EPYC).", "r²SCAN single point with band energies (24 atoms, 48 k-points, bands at 87 k-points): 27 s on 16 vCPUs (AMD EPYC).", "Together these used 48 vCPU-minutes."]}}